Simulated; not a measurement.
{"formula": "RbOsOCl4", "space_group": "C2/m", "property": "altermagnetism and spin splitting", "method": {"name": "r²SCAN+rVV10", "program": "dft", "known_error": "Its classing of a given order agreed with a second analysis for all 137 antiferromagnets in our tests, so it is as sure as the calculated order and structure."}, "notes": ["The values leave out spin–orbit coupling.", "The remaining notes are on the crystal's structure and ground state.", "Without a U, the gap in r²SCAN+rVV10 of a compound with moments on an open d shell can be several times too narrow.", "The magnetic orders were compared without spin–orbit coupling, which is strong on Os, and can change which is lowest.", "r²SCAN+rVV10 can choose the wrong magnetic order, or give one to a crystal that really has none."], "caution": "The crystal's structure or ground state is in some doubt; see the notes after the results.", "structure": {"cell": {"a": 12.07, "b": 3.743, "c": 7.545, "beta": 109.63}, "sites": [["Rb", "2a", 0, 0, 0], ["Os", "2d", 0, 0.5, 0.5], ["O", "2c", 0, 0, 0.5], ["Cl", "4i", 0.3498, 0, 0.205], ["Cl", "4i", 0.3595, 0, 0.6486]], "relaxed_in": "r²SCAN+rVV10", "starting_structure": "a calculated one from the Open Quantum Materials Database"}, "values": {"is_altermagnet": false, "largest_spin_moment_within_a_sphere_μB": 0.93}, "ground_state": {"method": "r²SCAN+rVV10", "program": "dft", "energy_above_hull_meV_per_atom": 19, "magnetic_order": "antiferromagnetic"}, "notes_on_the_results": {"notes": ["In the calculated order, spins are opposed in all of the Os–Os pairs at 3.74 Å. The real crystal's pattern can be another.", "It isn't an altermagnet, since a translation takes one spin's atoms to the other's, which makes the two spins' bands the same at every k-point. None of the orders that were searched is one.", "The remaining notes are on the crystal's structure and ground state.", "The crystal's strongest bonds, judged by their lengths, formed layers before its relaxation, and now form a three-dimensional network."]}}